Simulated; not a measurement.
{"formula": "LaRh2Ga", "space_group": "Pmmn", "property": "plasma frequency and Fermi velocity", "method": {"name": "r²SCAN", "program": "The DFT code and BoltzTraP2 26.3.1", "known_error": "In our tests on 28 metals, its plasma frequencies missed the measured ones by 13% in the median and were mostly too high, most of all in the magnets Fe and FeSn, at 1.7 and 2.6 times the measured."}, "notes": ["BoltzTraP2 interpolated the bands from 564 irreducible k-points. The sums over the Fermi surface are at 300 K, without spin–orbit coupling. The plasma frequency is Drude's, unscreened. All electrons are taken to have one mean free path λ, which isn't calculated. Correlations that make electrons heavier are left out."], "values": {"plasma_frequency_eV": 3.97, "rms_fermi_velocity_1e5_m_per_s": 5.73, "resistivity_times_mean_free_path_1e-16_ohm_m2": 18.7, "lowest_plasma_frequency_eV": 2.75, "highest_plasma_frequency_eV": 4.54, "resistivity_times_mean_free_path_along_best_axis_1e-16_ohm_m2": 14.5, "resistivity_times_mean_free_path_along_worst_axis_1e-16_ohm_m2": 37.1}, "structure": {"origin_choice": 2, "cell": {"a": 4.216, "b": 6.152, "c": 5.99}, "sites": [["La", "2a", 0.25, 0.25, 0.1407], ["Rh", "4e", 0.25, 0.0245, 0.6584], ["Ga", "2b", 0.25, 0.75, 0.3409]], "relaxed_in": "r²SCAN", "starting_structure": "a calculated one from the Alexandria database"}, "ground_state": {"method": "r²SCAN", "program": "dft", "energy_above_hull_meV_per_atom": 77, "magnetic_order": "none"}, "notes_on_the_results": {"notes": ["The plasma frequency is 4.54 eV along b, 4.36 along a and 2.75 along c, with a root mean square of 3.97. On their own k-mesh, these sums have 0.36 states per eV and atom at the Fermi level.", "The resistivity times λ is 14.5 × 10⁻¹⁶ Ω m² along b, 15.4 along a and 37.1 along c, with a harmonic mean of 18.7."]}, "run_times": {"this_property": ["r²SCAN single point with band energies (8 atoms, 280 k-points, bands at 96 k-points): 22 s on 4 vCPUs (AMD EPYC).", "r²SCAN single point with band energies, 4 runs (8 atoms, 280 k-points): from 9 s (bands at 236 k-points) to 13 s (bands at 320 k-points) on 16 vCPUs (AMD EPYC), summing to 47 s.", "BoltzTraP2, band interpolation and Boltzmann transport, 3 runs (8 atoms, 5 bands): from 7 s (96 irreducible k-points) to 7 s (564 irreducible k-points) on 4 vCPUs (AMD EPYC), summing to 21 s.", "Together these used 15 vCPU-minutes."]}}